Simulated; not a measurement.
{"material": "amorphous SiO₂/largely crystalline HfO₂ with an oxide layer of 75% In and 25% Ca", "family": "dipole layers between amorphous silica and largely crystalline hafnia", "design": {"dopant": "Ca", "codopant": "In", "share": 75}, "added_cations_1e14_per_cm2": {"Ca": 1.81, "In": 5.44}, "method": "Learned potentials made this structure. NEP89 quenched the two films, and PET-MAD relaxed them, and then, with every mass set to 25 u, melted the middle of the stack at 5000 K, held it at 3200 K for 4.5 ps, cooled it to 1400 K in 9 ps and then to 100 K, and relaxed it. r²SCAN at 500 eV (PAW, Γ point, dipole correction) then relaxed it for up to 12 steps, towards 0.12 eV/Å. Atoms tagged 0 stayed where the potentials put them, and those tagged 2 moved as one body. The undoped stacks' and crystalline oxides' values were calculated beforehand in the DFT code, with the same PAW files. A threshold shift is the vacuum step of a blank, which is the same stack with a layer of HfO₂, less this stack's.", "check_against_measurements": "This method missed its check: for six elements, differences between mean shifts were 0.32 V off, where 0.25 was allowed and predicting no change gives 0.44. That supports a large change's direction, and not its size. The other quantities are unchecked. No measured shift was compared for Ca. No measured shift was compared for In.", "limits": "There is no silicon channel, gate metal or fixed charge, and the layer was put at the interface by hand. The potentials have no explicit long-range electrostatics. PET-MAD's energies favour large dipoles more than r²SCAN's do, so it probably exaggerates differences between layers. The slab's free faces can set its gap. The melt's height is fixed by an assumed volume for each oxide, which the added thickness mostly repeats.", "note": "This is one small glass. Its step scatters from glass to glass by 0.6 to 1.2 V, depending on the layer, so only the mean of many is a prediction. A state's shares are as the DFT code divides it among the atoms, and another division would give other shares.", "zero_of_the_shifts": "The blank only adds HfO₂ to HfO₂, which should shift nothing, yet its vacuum step lies 0.26 ± 0.05 V from that of the stack with no layer, for an unknown cause. So the zero of these shifts is unsure by about that much, and those from the blank were mostly more negative than the measured ones.", "threshold_shift_of_all_cells_V": {"mean": -0.485, "standard_error": 0.079, "cells": 127, "mean_from_the_stack_with_no_layer": -0.219}, "r2SCAN": {"vacuum_step_hafnia_less_silica_eV": -0.739, "slab_gap_eV": 3.512, "highest_filled_state_shares": {"O": 0.96, "Si": 0.0, "Hf": 0.04, "Ca": 0.0, "In": 0.0}, "lowest_empty_state_shares": {"O": 0.6, "Si": 0.03, "Hf": 0.07, "Ca": 0.01, "In": 0.28}, "threshold_shift_V": -0.212, "largest_force_left_eV_per_angstrom": 0.099, "dopants": {"Ca": {"effective_coordination_number": 5.21, "oxygen_bond_angstrom": 2.443, "share_of_its_oxygens_on_Si": 0.08, "share_of_its_oxygens_on_Hf": 0.92}, "In": {"effective_coordination_number": 4.59, "oxygen_bond_angstrom": 2.112, "share_of_its_oxygens_on_Si": 0.33, "share_of_its_oxygens_on_Hf": 0.71}}, "Si_O_Si_bridges": 42, "oxygens_on_one_Si": 12, "O_O_bonds": 0}, "structure_from_the_learned_potentials": {"cell_angstrom": [10.5, 10.5, 29.0], "elements": "O O O O Si O O Si O O O Si O O Si O O Si O O O O O O O O O O Si O Si O Si O O Si O Si O O O O Si O Si O O Si O O Si Si Si O O Si O O O O O Si Si O Si Si O Si Si Si O O O O O O O O O O Hf Hf Hf Hf Hf O Hf O O Hf Hf O O O O O O O O Hf O O O Hf Hf O Hf O O Hf Hf O Hf O O Hf O O O O O O Hf O O Hf Hf Hf O O Hf Hf Hf O Hf O O O O O O O O O O O Ca O In O O O In In In In O O In O Ca O O", "tags": "0100001010110000100011001011011001110111011010101010100011111110001101102121212122212111221212222211221212211112222121111221121121112222111112211111111111111111111", "positions_angstrom": [[1.927, 1.31, 7.766], [6.819, 7.001, 12.438], [3.949, 4.829, 5.995], [0.362, 1.265, 5.646], [1.901, 1.433, 6.134], [4.692, 8.739, 5.511], [3.491, 3.449, 12.338], [2.369, 4.428, 6.125], [9.716, 1.097, 11.558], [0.579, 6.617, 7.569], [0.728, 6.37, 11.852], [4.433, 4.866, 16.35], [9.398, 4.539, 7.346], [5.057, 4.369, 8.196], [8.849, 8.543, 6.191], [2.846, 0.21, 5.619], [0.2, 9.047, 11.906], [0.757, 1.27, 8.883], [10.086, 7.746, 5.47], [2.122, 8.178, 5.99], [8.248, 8.506, 14.334], [8.76, 5.592, 11.547], [7.41, 8.107, 5.558], [7.438, 3.297, 8.572], [3.039, 4.328, 17.02], [5.612, 6.641, 6.805], [4.731, 7.861, 9.564], [2.32, 8.093, 10.587], [5.364, 5.053, 6.765], [0.02, 3.781, 11.958], [4.905, 2.835, 11.936], [6.166, 9.104, 7.629], [8.04, 3.655, 7.094], [4.748, 1.203, 12.144], [0.065, 5.008, 9.662], [8.858, 8.233, 9.346], [9.86, 1.13, 8.078], [10.093, 10.194, 10.84], [5.382, 2.913, 10.369], [0.936, 2.368, 10.064], [2.357, 2.89, 5.572], [8.786, 9.692, 10.045], [7.38, 6.274, 11.082], [6.804, 4.389, 6.284], [0.444, 2.266, 11.632], [1.598, 4.3, 7.581], [4.395, 9.082, 11.902], [5.981, 8.136, 6.322], [6.841, 10.181, 12.083], [1.528, 5.65, 5.37], [5.362, 10.361, 11.482], [9.491, 1.085, 6.491], [6.115, 3.93, 9.367], [8.904, 10.156, 6.039], [3.611, 9.394, 7.817], [0.962, 7.053, 6.052], [8.567, 2.714, 13.488], [10.295, 7.65, 9.816], [7.648, 7.383, 9.943], [0.805, 10.398, 9.784], [6.486, 5.184, 10.328], [7.174, 7.344, 14.006], [3.888, 7.831, 10.94], [8.875, 8.168, 7.765], [4.966, 9.235, 8.708], [0.256, 5.11, 8.084], [4.044, 6.497, 11.788], [10.277, 5.178, 11.24], [3.306, 9.262, 6.218], [0.833, 7.759, 11.029], [5.287, 10.373, 9.827], [8.444, 2.309, 6.271], [2.536, 6.477, 23.567], [2.469, 10.177, 19.987], [2.532, 1.228, 23.57], [6.737, 1.649, 15.125], [6.034, 8.918, 23.626], [3.876, 2.062, 15.729], [4.281, 1.268, 21.616], [6.025, 3.469, 12.94], [9.534, 5.106, 22.096], [4.284, 2.521, 23.2], [0.785, 7.77, 23.198], [8.977, 5.882, 16.252], [7.783, 7.77, 23.198], [8.02, 0.181, 17.56], [0.736, 5.668, 19.217], [9.59, 0.022, 19.928], [7.783, 1.27, 21.615], [0.784, 2.52, 23.199], [5.534, 1.612, 16.752], [2.534, 8.918, 23.63], [5.326, 10.098, 17.069], [0.786, 3.992, 21.81], [0.78, 1.269, 21.614], [2.534, 3.669, 23.628], [9.533, 6.474, 23.568], [7.781, 6.52, 21.613], [9.023, 2.57, 19.502], [1.599, 5.79, 15.512], [6.032, 6.477, 23.568], [9.534, 3.666, 23.621], [8.861, 3.938, 15.786], [2.536, 10.356, 22.101], [7.123, 3.647, 14.577], [6.034, 1.228, 23.57], [6.034, 5.106, 22.097], [6.698, 2.465, 18.406], [9.449, 5.148, 20.0], [7.646, 4.119, 19.25], [1.155, 9.278, 18.508], [7.784, 9.243, 21.81], [6.034, 10.357, 22.1], [9.534, 8.914, 23.621], [6.034, 3.668, 23.625], [7.753, 0.906, 19.365], [4.282, 6.518, 21.611], [6.059, 5.085, 19.971], [7.933, 7.831, 16.947], [7.961, 5.509, 17.969], [2.605, 5.56, 19.883], [4.284, 3.991, 21.81], [4.284, 7.768, 23.198], [4.813, 6.188, 17.234], [5.728, 3.889, 16.207], [7.784, 2.521, 23.198], [8.82, 9.561, 16.196], [2.38, 2.353, 17.342], [4.284, 9.241, 21.811], [5.458, 8.113, 19.02], [0.346, 1.838, 19.692], [4.266, 9.978, 18.99], [9.536, 10.356, 22.098], [0.788, 9.242, 21.811], [2.534, 5.106, 22.098], [7.783, 3.993, 21.809], [6.068, 0.002, 19.955], [7.507, 5.873, 14.697], [1.261, 3.375, 18.844], [0.16, 7.616, 19.109], [1.045, 0.861, 18.141], [9.534, 1.224, 23.571], [0.783, 6.517, 21.613], [2.929, 8.721, 17.96], [10.351, 6.675, 15.01], [9.432, 0.338, 14.705], [0.51, 8.735, 14.285], [1.357, 1.931, 15.712], [7.865, 0.76, 13.407], [0.417, 5.578, 17.226], [5.736, 7.801, 14.712], [2.332, 7.5, 14.61], [4.088, 6.987, 13.72], [4.44, 6.358, 19.413], [5.794, 8.052, 16.901], [10.212, 2.56, 14.732], [3.938, 1.4, 18.239], [1.215, 4.23, 14.468], [2.717, 2.738, 14.082], [0.142, 9.148, 16.682], [8.223, 7.415, 19.457], [3.828, 5.283, 14.895], [1.223, 1.734, 12.926]]}, "structure_after_r2SCAN": {"cell_angstrom": [10.5, 10.5, 29.0], "elements": "O O O O Si O O Si O O O Si O O Si O O Si O O O O O O O O O O Si O Si O Si O O Si O Si O O O O Si O Si O O Si O O Si Si Si O O Si O O O O O Si Si O Si Si O Si Si Si O O O O O O O O O O Hf Hf Hf Hf Hf O Hf O O Hf Hf O O O O O O O O Hf O O O Hf Hf O Hf O O Hf Hf O Hf O O Hf O O O O O O Hf O O Hf Hf Hf O O Hf Hf Hf O Hf O O O O O O O O O O O Ca O In O O O In In In In O O In O Ca O O", "tags": "0100001010110000100011001011011001110111011010101010100011111110001101102121212122212111221212222211221212211112222121111221121121112222111112211111111111111111111", "positions_angstrom": [[1.927, 1.31, 7.766], [6.738, 6.842, 12.406], [3.949, 4.829, 5.995], [0.362, 1.265, 5.646], [1.901, 1.433, 6.134], [4.692, 8.739, 5.511], [3.452, 3.31, 12.294], [2.369, 4.428, 6.125], [9.707, 1.05, 11.487], [0.579, 6.617, 7.569], [0.716, 6.314, 11.849], [4.362, 4.523, 16.287], [9.398, 4.539, 7.346], [5.057, 4.369, 8.196], [8.849, 8.543, 6.191], [2.846, 0.21, 5.619], [0.216, 8.992, 11.865], [0.757, 1.27, 8.883], [10.086, 7.746, 5.47], [2.122, 8.178, 5.99], [8.136, 8.277, 14.294], [8.752, 5.559, 11.51], [7.41, 8.107, 5.558], [7.438, 3.297, 8.572], [2.976, 3.98, 16.964], [5.612, 6.641, 6.805], [4.727, 7.845, 9.535], [2.289, 7.995, 10.51], [5.364, 5.053, 6.765], [-0.042, 3.714, 11.954], [4.891, 2.746, 11.903], [6.166, 9.104, 7.629], [8.04, 3.655, 7.094], [4.809, 1.118, 12.165], [0.084, 4.962, 9.659], [8.829, 8.189, 9.346], [9.86, 1.13, 8.078], [10.114, 10.147, 10.806], [5.366, 2.834, 10.335], [0.946, 2.357, 10.058], [2.357, 2.89, 5.572], [8.791, 9.644, 10.041], [7.357, 6.205, 11.047], [6.804, 4.389, 6.284], [0.418, 2.213, 11.609], [1.598, 4.3, 7.581], [4.305, 9.027, 11.856], [5.981, 8.136, 6.322], [6.799, 9.949, 12.048], [1.528, 5.65, 5.37], [5.334, 10.257, 11.473], [9.491, 1.085, 6.491], [6.095, 3.876, 9.356], [8.904, 10.156, 6.039], [3.611, 9.394, 7.817], [0.962, 7.053, 6.052], [8.503, 2.438, 13.452], [10.249, 7.568, 9.812], [7.609, 7.338, 9.924], [0.817, 10.372, 9.746], [6.461, 5.116, 10.319], [7.093, 7.085, 13.981], [3.855, 7.767, 10.892], [8.875, 8.168, 7.765], [4.966, 9.235, 8.708], [0.256, 5.11, 8.084], [4.013, 6.398, 11.682], [10.264, 5.12, 11.232], [3.306, 9.262, 6.218], [0.814, 7.688, 10.994], [5.274, 10.36, 9.826], [8.444, 2.309, 6.271], [2.463, 6.052, 23.474], [2.4, 9.792, 19.905], [2.459, 0.802, 23.476], [6.666, 1.364, 15.047], [5.961, 8.492, 23.532], [3.826, 1.729, 15.669], [4.208, 0.842, 21.522], [5.99, 3.415, 12.902], [9.462, 4.681, 22.002], [4.211, 2.095, 23.106], [0.712, 7.344, 23.104], [8.935, 5.602, 16.215], [7.71, 7.345, 23.104], [7.914, -0.144, 17.451], [0.668, 5.292, 19.162], [9.518, -0.375, 19.823], [7.71, 0.845, 21.521], [0.711, 2.094, 23.105], [5.482, 1.247, 16.69], [2.462, 8.492, 23.536], [5.247, 9.735, 16.99], [0.713, 3.566, 21.716], [0.707, 0.843, 21.52], [2.461, 3.243, 23.534], [9.46, 6.049, 23.474], [7.708, 6.094, 21.519], [8.952, 2.19, 19.415], [1.533, 5.522, 15.484], [5.959, 6.051, 23.474], [9.461, 3.24, 23.527], [8.81, 3.658, 15.743], [2.463, 9.931, 22.007], [7.08, 3.383, 14.548], [5.961, 0.802, 23.476], [5.961, 4.681, 22.003], [6.622, 2.096, 18.336], [9.38, 4.756, 19.911], [7.584, 3.756, 19.153], [1.092, 8.9, 18.448], [7.711, 8.817, 21.716], [5.961, 9.931, 22.006], [9.462, 8.489, 23.527], [5.962, 3.243, 23.531], [7.682, 0.538, 19.281], [4.209, 6.092, 21.517], [5.979, 4.678, 19.879], [7.9, 7.502, 16.872], [7.874, 5.179, 17.9], [2.54, 5.164, 19.8], [4.211, 3.565, 21.717], [4.211, 7.343, 23.104], [4.723, 5.853, 17.156], [5.67, 3.569, 16.155], [7.711, 2.095, 23.105], [8.776, 9.246, 16.125], [2.318, 1.997, 17.288], [4.211, 8.815, 21.717], [5.408, 7.737, 18.959], [0.273, 1.467, 19.613], [4.202, 9.612, 18.914], [9.463, 9.93, 22.004], [0.715, 8.817, 21.718], [2.461, 4.68, 22.004], [7.71, 3.567, 21.715], [6.007, -0.389, 19.862], [7.478, 5.612, 14.631], [1.168, 3.02, 18.769], [0.086, 7.25, 19.036], [1.0, 0.504, 18.075], [9.461, 0.798, 23.477], [0.71, 6.092, 21.52], [2.86, 8.329, 17.894], [10.305, 6.435, 14.981], [9.418, 0.053, 14.663], [0.542, 8.489, 14.259], [1.309, 1.646, 15.645], [7.819, 0.471, 13.411], [0.347, 5.26, 17.17], [5.645, 7.473, 14.686], [2.316, 7.204, 14.585], [4.028, 6.628, 13.655], [4.372, 5.977, 19.327], [5.743, 7.698, 16.849], [10.172, 2.296, 14.679], [3.885, 1.034, 18.17], [1.142, 3.975, 14.445], [2.712, 2.554, 14.052], [0.096, 8.832, 16.62], [8.142, 7.062, 19.408], [3.762, 4.922, 14.819], [1.208, 1.619, 12.864]]}, "run_times": ["melt and quench of 2 cells with the learned potential PET-MAD, 64 runs (163 atoms): 2,152 to 5,158 s each on 4 vCPUs (AMD EPYC, Intel Xeon).", "r²SCAN relaxation, 127 runs (163 atoms): 127 to 1,056 s each on 16 vCPUs (AMD EPYC, Intel Xeon).", "HSE06 single point, 4 runs (163 atoms): 449 to 488 s each on 16 vCPUs (AMD EPYC)."]}